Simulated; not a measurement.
{"formula": "PaAt4", "space_group": "C2/m", "property": "relaxed structure and formation energy", "method": {"name": "r²SCAN+rVV10", "program": "dft", "known_error": "On compounds of Pa to Cm in our tests, with or without rVV10, it missed over 50 measured formation enthalpies by 0.07 to 0.08 eV per atom and 147 volumes by 2.2% on average."}, "notes": ["The values with spin–orbit coupling rest on a further run, with no atom moved and the spins started along c. All the others leave it out. With Pa to Cm we haven't tested the coupling's effect on the formation energy against measurement, and it can differ much between functionals and between programs.", "The hull is built from a list of measured and predicted phases of these elements, in the same method. Most of those were relaxed by a learned potential and then loosely by DFT, which in a few left the potential's cell as it was.", "A label such as At1 counts that element's sites, in the structure's order.", "Nearly all the compounds of At from which the hull is built are copies of like elements' compounds, so a missing competing phase is likelier than usual.", "Few compounds of Pa have been made, so a missing competing phase is likelier than usual.", "Spin–orbit coupling, left out unless a result names it, is strong in At. In our r²SCAN tests it raised four astatides' formation energies by 0.2 eV per At atom, lowered KAtF₄'s by as much, and narrowed the astatides' gaps by up to 0.9 eV.", "A partly filled 5f shell has several states in r²SCAN, and a calculation can end in one that is up to 0.1 eV per atom above the lowest, with another gap and another ranking of the magnetic orders.", "The moments on protactinium are the spins alone, without the orbital moment, which opposes the spin and is usually as large or larger. The real moments on protactinium, and their order, may be quite different, or they may vanish.", "Its gap is called direct or indirect in the zone of the magnetic cell, which is twice as large as the crystal's primitive cell and folds its bands.", "With moments on an open 5f shell, the gap in r²SCAN+rVV10 was typically one to two thirds of HSE06's in our tests, both without spin–orbit coupling, which may narrow them.", "With spin–orbit coupling a gap in r²SCAN+rVV10 is usually too narrow, so it needn't be nearer the real one than the gap without.", "r²SCAN+rVV10 can choose the wrong magnetic order, or give one to a crystal that really has none."], "caution": "Some of these results are doubtful; see the notes after them.", "structure": {"cell": {"a": 12.179, "b": 9.857, "c": 7.907, "beta": 94.89}, "sites": [["Pa", "4i", 0.1968, 0, 0.4421], ["At", "4i", 0.0574, 0, 0.7642], ["At", "4i", 0.3326, 0, 0.1406], ["At", "8j", 0.131, 0.3093, 0.3349]], "relaxed_in": "r²SCAN+rVV10", "before_relaxation": {"source": "a guess, made by putting other elements into another crystal's structure, with its cell estimated from like compounds, by learned potentials and a fit to DFT's volumes", "space_group": "C2/m", "cell": {"a": 12.416, "b": 10.062, "c": 8.194, "beta": 94.44}, "sites": [["Pa", "4i", 0.1961, 0, 0.4433], ["At", "4i", 0.0501, 0, 0.7434], ["At", "4i", 0.3196, 0, 0.1503], ["At", "8j", 0.1354, 0.3098, 0.3515]]}}, "values": {"formation_energy_eV_per_atom": -0.824, "energy_above_hull_meV_per_atom": 5, "band_gap_eV": 0.81, "gap_is_direct": true, "least_direct_gap_eV": 0.81, "density_g_per_cm3": 7.52, "volume_Å3_per_atom": 47.29, "magnetic_order": "antiferromagnetic", "kind_of_order_is_decided_in_this_method": false, "net_moment_μB_per_formula_unit": 0.0, "formation_energy_with_spin_orbit_eV_per_atom": -0.704, "band_gap_with_spin_orbit_eV": 0.6, "dimensions_of_bonding": 2, "is_polar": false, "nearest_neighbours_Å": {"Pa–At": 3.02}, "neighbours": {"Pa": "7 At at 3.02 to 3.37 Å [PaAt₇ pentagonal bipyramid]", "At1": "2 Pa at 3.18 and 3.37 Å (98° apart)", "At2": "1 Pa at 3.02 Å", "At3": "2 Pa at 3.23 and 3.25 Å (106° apart)"}, "lowest_mixture_of_other_formulas": [{"formula": "PaAt5", "space_group": "C2/m", "share_of_atoms": 0.6, "formation_energy_eV_per_atom": -0.76, "structure_is_by_analogy": true}, {"formula": "PaAt3", "space_group": "Cmcm", "share_of_atoms": 0.4, "formation_energy_eV_per_atom": -0.822, "structure_is_by_analogy": true}], "energy_above_that_mixture_meV_per_atom": -40}, "notes_on_the_results": {"notes": ["DFT reaches this structure both by itself and after a learned potential has taken the relaxation's first steps. No distortion of lower symmetry was looked for, except any that an order of spins or orbitals brings, so the crystal may be unstable against one.", "The strongest bonds, judged by their lengths, form layers, and the shortest contact between those is At–At at 4.09 Å.", "The formation energy is relative to tetragonal Pa and solid At₂ (a calculated form, as the solid has never been made).", "The crystal lies 5 meV per atom above another structure of this formula, one built by analogy with a form of ThI₄, in space group P2_1/c. That structure has a formation energy of −0.830 eV per atom and 43.8 Å³ per atom, and is listed with 20 atoms in its primitive cell. On its own mesh of k-points, that structure's gap is 0.7 eV in r²SCAN+rVV10 (a full calculation may find another magnetic order, and a gap that differs by about 1 eV).", "The relaxed crystal is itself among the listed phases, one built by analogy with a form of UBr₄.", "Astatine and protactinium have no stable isotopes, so this crystal is radioactive.", "The magnetic order is undecided, since the lowest states are too close to rank with confidence.", "The gap depends on the order: in r²SCAN+rVV10 and on the same k-points, another state, with a net moment of 1.0 μB per formula unit, has a gap that is 0.07 eV narrower.", "Spin–orbit coupling changes the gap by at most a third, and on average narrows the direct gaps by under a third of the least one, so the bands are taken not to be inverted by it. Its band edges weren't searched for again with spin–orbit coupling, so its gap with that may be too wide."]}, "run_times": {"relaxation_and_ground_state": ["The learned potential PET-MAD, first guess at the structure, which DFT may not use (10 atoms): 10 s on 4 vCPUs (AMD EPYC).", "r²SCAN+rVV10 single point, 9 runs (10 atoms): from 81 s (32 k-points, light settings) to 4.9 min (32 k-points, spin-polarised, light settings) on 4 vCPUs (Intel Xeon), summing to 32 min.", "r²SCAN+rVV10 single point, 12 runs (spin-polarised): from 59 s (20 atoms, 16 k-points, light settings) to 4.9 min (20 atoms, 18 k-points, light settings) on 16 vCPUs (Intel Xeon), summing to 31 min.", "r²SCAN+rVV10 relaxation, unconverged (10 atoms, 45 k-points, spin-polarised, 31 steps): 20 min on 16 vCPUs (Intel Xeon).", "r²SCAN+rVV10 relaxation, 6 runs (spin-polarised): from 2.0 min (10 atoms, 90 k-points, 2 steps) to 18 min (20 atoms, 48 k-points, 2 steps) on 16 vCPUs, summing to 38 min.", "r²SCAN+rVV10 single point with band energies, 3 runs (20 atoms, spin-polarised): from 6.5 min (18 k-points, bands at 14 k-points) to 12 min (48 k-points, bands at 107 k-points) on 16 vCPUs (Intel Xeon), summing to 30 min.", "r²SCAN+rVV10+SOC single point with band energies (20 atoms, 18 k-points, bands at 14 k-points): 58 min on 16 vCPUs (Intel Xeon).", "Together these used 49 vCPU-hours."]}}